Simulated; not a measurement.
{"formula": "BaSrAsI", "space_group": "R3m", "property": "refractive index and optical absorption", "method": {"name": "r²SCAN+rVV10 by independent particles, moved to HSE06's gap, without excitons, local fields, phonons or spin–orbit coupling", "program": "dft", "known_error": "In our tests on 54 crystals with direct gaps over 1.2 eV, it missed the refractive index measured below the gap by 3% on average, while Abbe numbers were about a quarter too high, and absorption near the edge was often only half the measured."}, "notes": ["If p, d or f levels of I form a band edge, spin–orbit coupling mixes them, which can brighten a weak or forbidden transition, though not one that parity forbids, and can shrink the spread between polarisations.", "The onsets share the error of HSE06's gap. In our tests on 150 semiconductors to which it gave 1 to 4 eV, HSE06 missed the measured gap by 0.3 eV on average, and was up to about 1 eV too narrow in ionic ones.", "Coordinates of k are in the reciprocal axes of the conventional cell.", "The remaining notes are on the crystal's structure and ground state.", "The gap in r²SCAN+rVV10 is typically 20 to 30% too narrow, by our tests."], "caution": "Some of these results are doubtful; see the notes after them.", "values": {"refractive_index_at_long_wavelengths": 2.37, "electronic_permittivity": 5.62, "refractive_index_at_589_nm": 2.81, "refractive_index_at_589_nm_by_polarisation": {"across c": 2.85, "along c": 2.74}, "birefringence_at_long_wavelengths": 0.01, "birefringence_at_589_nm": 0.118, "abbe_number": null, "onset_of_direct_absorption_at_1_per_μm_eV": 2.05, "onset_above_band_gap_eV": 0.07, "onset_of_direct_absorption_at_10_per_μm_eV": 2.59, "direct_absorption_at_589_nm_per_μm": 2.3, "efficiency_of_an_ideal_solar_cell_0.5_μm_thick_by_direct_absorption_percent": 20.7}, "structure": {"cell": {"a": 4.695, "c": 24.042}, "sites": [["Ba", "3a", 0, 0, 0], ["Sr", "3a", 0, 0, 0.4684], ["As", "3a", 0, 0, 0.7383], ["I", "3a", 0, 0, 0.2295]], "relaxed_in": "r²SCAN+rVV10", "starting_structure": "a calculated one from the Open Quantum Materials Database"}, "ground_state": {"method": "r²SCAN+rVV10", "program": "dft", "energy_above_hull_meV_per_atom": 5, "magnetic_order": "none"}, "notes_on_the_results": {"notes": ["Every transition is moved up by 0.42 eV, which makes the least direct gap 2.03 eV, as in HSE06. The band gap in HSE06 is 1.97 eV, and without phonons nothing is absorbed between the two.", "The transition across r²SCAN+rVV10's least direct gap, at the zone-boundary point k = (0, 0.5, 1), is weak: its Kane energy 2|p|²/m is 0.48 eV, as a mean over polarisations (0.72 across c and 0.00 along c). The first transition at that point whose mean Kane energy is 1 eV or more lies 2.47 eV higher.", "Some polarisation reaches 1 per μm at 2.03 eV, and at 2.17 eV all of them do, a spread of 0.13 eV. By axis, it is first reached at 2.03 eV across c and 2.17 eV along c.", "Up to 9 eV, the mean ε₂, smoothed by 0.1 eV, has 6 peaks, of which the lowest in energy and the most prominent are 4.3 at 3.2 eV, 5.9 at 4.0 eV, 6.2 at 5.3 eV and 5.8 at 6.8 eV.", "Light of 589 nm lies above the direct gap, so the index there is the real part of a complex one, which we haven't tested and which can change fast with the wavelength. The mean index rises by 0.1433 from 656 to 486 nm, for an Abbe number of 12.7, which doesn't count, since the crystal absorbs at or near those wavelengths.", "Sunlight (AM1.5G) offers 15.2 mA/cm² above the band gap of 1.97 eV, of which a film 500 nm thick on a mirror, with no reflection at its front, absorbs 13.4 by direct transitions. With only the radiative loss of a perfect absorber with that gap, a film's efficiency would be 20.7%.", "Spin–orbit coupling, which is left out, narrows the band gap by 0.09 eV, but hardly changes the least direct one."]}, "run_times": {"this_property": ["HSE06 single point with band energies (4 atoms, 64 k-points, bands at 3 k-points): 18 s on 16 vCPUs (Intel Xeon).", "r²SCAN+rVV10 single point with independent-particle optics (4 atoms, 108 k-points, 63 bands, k·p interpolation between the k-points): 34 s on 4 vCPUs (Intel Xeon).", "r²SCAN+rVV10 single point with independent-particle optics (4 atoms, 108 k-points, 1 k-point for the optics, 20 empty bands): 25 s on 4 vCPUs (Intel Xeon).", "Together these used 8.7 vCPU-minutes."]}}